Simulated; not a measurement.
{"guest": "As", "face": "tetragonal MoSi₂(112)", "about": "As in place of Mo, from the face inwards. That bears on whether it gathers at the face of a growing film of MoSi2, or is buried in it. The face was cut from the crystal with a = 3.22, c = 7.87 Å, with Si outermost. Its outer atoms shift off their symmetric places, in patterns that lie within 0.02 eV a cell of one another.", "method": "Plane-wave PAW DFT in VASP 6.6.1, with its usual datasets at 450 eV. rev-vdW-DF2 made the structures, from the proposals of the learned potential PET-MAD. RPBE, BEEF-vdW and r²SCAN+rVV10 are single points on those, with all lengths scaled to each one's own lattice. The face is an ideal one, in a small cell with no other defect, and energies are electronic unless they say otherwise. The slab is Mo20Si48, 10.3 Å thick with its lowest 20 atoms held, in a cell of 0.83 nm² by 24 Å. Its k-mesh is 3×2 shifted for structures and 4×4 shifted for energies, which are extrapolated from a Gaussian smearing of 0.2 eV, and have a dipole correction. The slab's runs have no spin, and each state was tested for a magnet from one start in rev-vdW-DF2. As the clean slab relaxed, an atom moved by 0.34 Å from the ideal cut. Against rev-vdW-DF2's, lengths are +0.5% in RPBE, +0.0% in BEEF-vdW, -0.5% in r²SCAN+rVV10. The guest is counted from AsH3 less 3/2 H2, in the gas, and the atom that it replaces from solid Mo, which needn't be in equilibrium with this compound.", "search": "One Mo atom was replaced in each of 3 of its planes. At each site, PET-MAD relaxed 32 starts up to 1.5 Å off the site, and DFT the lowest one or two that stayed within 2.4 Å of it and left the other atoms on theirs. Any structure in which whole planes of the film had slid was set aside, even if lower, since these values are for the unfaulted film. The guest may be lower between the atoms, on top of the face, or where a neighbour has filled the site, none of which is sought here, and nor is any barrier.", "known_errors": ["Our check against measurements, mostly quoted ones, had only lone atoms in pure metals, with no halogen and only two on a lattice site. It added the interstitials' zero-point energies. For the deepest H's energy against the enthalpy of solution in the bulk, in 14 cases (H), rev-vdW-DF2 was off by a mean 0.11 eV (24% of their mean size), and by 21% in the changes between them, which met our mark. The first figure is 42% in RPBE, 52% in BEEF-vdW and 23% in r²SCAN+rVV10. For the face's state against the deepest, beside the enthalpy of segregation, in 15 cases (C, S, Si and H), rev-vdW-DF2 was off by a mean 0.29 eV (23% of their mean size), and by 56% in the changes between them, which missed our mark. The first figure is 25% in RPBE, 25% in BEEF-vdW and 30% in r²SCAN+rVV10. Those on a lattice site were off by 0.70 eV (50%) and 0.75 eV (79%), against measurements that we had marked beforehand as weak.", "In random samples, the differences between a case's states and tops moved by a mean 0.01 eV (1% of their mean size) and at most 0.10 eV, in 174 cases, with two more k-points each way in rev-vdW-DF2. Lone atoms' formation energies then moved by a mean 0.01 eV (1% of their mean size) and at most 0.14 eV, in 171 cases. The Bader charges' grid wasn't tested.", "Our DFT code, a second code with its own datasets, differed on the energies between states and tops by a mean 0.02 eV (1% of their mean size) and at most 0.14 eV, in 122 cases, and in r²SCAN+rVV10 by a mean 0.02 eV (1% of their mean size) and at most 0.15 eV, in 122 cases. It didn't repeat the formation energies.", "On lattice sites, a larger slab moved those differences in rev-vdW-DF2 by a mean 0.11 eV (13% of their mean size) and at most 0.53 eV, in 18 cases, and the formation energies by a mean 0.09 eV (5% of their mean size) and at most 0.59 eV, in 20 cases.", "Between the atoms, a larger slab moved those differences in rev-vdW-DF2 by a mean 0.08 eV (4% of their mean size) and at most 0.37 eV, in 9 cases, and the formation energies by a mean 0.05 eV (4% of their mean size) and at most 0.20 eV, in 9 cases.", "With three times the starts, on the same potential, 1 of 119 states and 1 of 15 tops were new or over 0.05 eV lower."], "sites": [{"site_under_the_outermost_atoms_Å": 1.1, "the_guest_lies": "beside or over the vacancy, rather than in it", "formation_energy_eV": {"rev-vdW-DF2": 1.47, "RPBE": 1.94, "BEEF-vdW": 1.68, "r²SCAN+rVV10": 1.91, "range": "0.47 eV, 27% of their mean size", "signs": "agree"}, "energy_over_that_at_5.0_Å_eV": {"rev-vdW-DF2": -2.4, "RPBE": -2.48, "BEEF-vdW": -2.55, "r²SCAN+rVV10": -2.98, "range": "0.58 eV, 22% of their mean size", "signs": "agree"}, "in_rev-vdW-DF2": {"move_off_the_site_Å": 2.33, "height_over_the_clean_face's_outermost_atoms_Å": 1.03, "nearest_neighbours_Å": {"Si": [2.38, 2.43, 2.57]}, "bader_charge_e": -0.51, "largest_move_of_a_film_atom_Å": 0.67, "it_and_its_neighbours_Å": "As 0.00 0.00 1.03; Si 1.69 -0.80 -0.44; Si -1.18 -1.91 0.12; Si -0.99 1.94 -0.33"}}, {"site_under_the_outermost_atoms_Å": 3.1, "the_guest_lies": "beside or over the vacancy, rather than in it", "formation_energy_eV": {"rev-vdW-DF2": 3.06, "RPBE": 3.66, "BEEF-vdW": 3.46, "r²SCAN+rVV10": 3.98, "range": "0.92 eV, 26% of their mean size", "signs": "agree"}, "energy_over_that_at_5.0_Å_eV": {"rev-vdW-DF2": -0.81, "RPBE": -0.76, "BEEF-vdW": -0.77, "r²SCAN+rVV10": -0.91, "range": "0.15 eV, 18% of their mean size", "signs": "agree"}, "in_rev-vdW-DF2": {"move_off_the_site_Å": 0.85, "height_over_the_clean_face's_outermost_atoms_Å": -2.23, "nearest_neighbours_Å": {"Si": [2.58, 2.63, 2.69, 2.81, 2.81, 2.91, 2.92, 3.1, 3.15, 3.15], "Mo": [2.69, 2.69]}, "bader_charge_e": -0.32, "largest_move_of_a_film_atom_Å": 0.99, "it_and_its_neighbours_Å": "As 0.00 0.00 -2.23; Si 0.00 2.41 -1.30; Si 0.00 -2.51 -1.44; Mo 2.25 1.03 -1.16; Si 0.00 0.30 0.45; Mo -2.26 1.02 -1.17; Si 2.49 -1.28 -2.49; Si -2.49 -1.27 -2.49; Si 2.26 1.04 -3.73; Si -2.27 1.04 -3.73; Si -0.01 2.24 -4.36; Si -1.87 -1.29 -0.04; Si 1.86 -1.29 -0.04"}}, {"site_under_the_outermost_atoms_Å": 5.0, "the_guest_lies": "in the site", "formation_energy_eV": {"rev-vdW-DF2": 3.86, "RPBE": 4.42, "BEEF-vdW": 4.23, "r²SCAN+rVV10": 4.89, "range": "1.03 eV, 24% of their mean size", "signs": "agree"}, "in_rev-vdW-DF2": {"move_off_the_site_Å": 0.39, "height_over_the_clean_face's_outermost_atoms_Å": -4.67, "nearest_neighbours_Å": {"Si": [2.57, 2.57, 2.71, 2.72, 2.73, 2.77, 2.77, 2.83, 2.97, 2.98], "Mo": [2.9, 2.91]}, "bader_charge_e": -0.3, "largest_move_of_a_film_atom_Å": 0.38, "it_and_its_neighbours_Å": "As 0.00 0.00 -4.67; Si 0.00 2.30 -3.53; Si 0.01 -0.14 -2.11; Si 0.00 -2.47 -3.56; Si -2.37 -1.28 -4.33; Si 2.39 -1.28 -4.33; Si -2.36 1.01 -5.71; Si 2.37 1.01 -5.71; Si 0.01 2.23 -6.42; Mo -2.22 0.98 -3.08; Mo 2.23 0.98 -3.08; Si 0.01 -0.12 -7.64; Si 0.01 -2.41 -6.44"}}], "doubts": ["Some of these results are doubtful; see the notes after them."], "notes_on_the_results": {"doubts": ["The state at 1.1 Å isn't the lowest that was found. A structure with the guest over 2.4 Å from the site lies 0.25 eV lower, in rev-vdW-DF2 on the structures' mesh, and such structures weren't sought for themselves."]}, "run_times": ["rev-vdW-DF2 single points on a crystal at several volumes in VASP, 2 runs (1 to 3 atoms): 353 to 444 s each on 16 vCPUs (AMD EPYC).", "RPBE single points on a crystal at several volumes in VASP, 2 runs (1 to 3 atoms): 25 to 72 s each on 16 vCPUs (AMD EPYC).", "BEEF-vdW single points on a crystal at several volumes in VASP, 2 runs (1 to 3 atoms): 420 to 454 s each on 16 vCPUs (AMD EPYC).", "r²SCAN+rVV10 single points on a crystal at several volumes in VASP, 2 runs (1 to 3 atoms): 94 to 568 s each on 16 vCPUs (AMD EPYC).", "a search with the learned potential PET-MAD, 4 runs (68 atoms): 57 to 87 s each on 16 vCPUs (AMD EPYC, Intel Xeon).", "rev-vdW-DF2 relaxation of a slab in VASP, with the learned potential PET-MAD choosing the steps, 9 runs (68 atoms): 604 to 2,020 s each on 16 vCPUs (AMD EPYC, Intel Xeon).", "rev-vdW-DF2 single point on a slab in VASP, with Bader's charges by critic2, 5 runs (68 atoms): 548 to 1,016 s each on 16 vCPUs (AMD EPYC, Intel Xeon).", "RPBE, BEEF-vdW and r²SCAN+rVV10 single points on a slab in VASP, 4 runs (68 atoms): 1,872 to 4,036 s each on 16 vCPUs (AMD EPYC, Intel Xeon).", "rev-vdW-DF2 test for spin in VASP, 4 runs (68 atoms): 851 to 3,712 s each on 16 vCPUs (AMD EPYC, Intel Xeon).", "rev-vdW-DF2 relaxation of a molecule, and its single points in four functionals, in VASP, 2 runs (2 to 4 atoms): 132 to 254 s each on 16 vCPUs (AMD EPYC)."]}